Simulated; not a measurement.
{"formula": "Ca2RhSi", "space_group": "R3m", "property": "electric field gradients and quadrupole couplings", "method": {"name": "r²SCAN+rVV10", "program": "dft", "known_error": "In our tests on 74 crystals, 83 quadrupole couplings of various elements lay typically 10% from the measured ones, and within 25% four times in five, though small ones can be far off."}, "notes": ["The gradients are for atoms at rest. Vzz is the tensor's principal value of largest size. A coupling is the size of eQVzz/h, for the isotope's tabulated quadrupole moment Q (Stone, IAEA, INDC(NDS)-0833, 2021). A site's number counts its element's sites in the structure's order."], "caution": "Some of these results are doubtful; see the notes after them.", "values": {"sites": {"Ca1": {"Vzz_1e21_V_per_m2": -0.26, "asymmetry": 0.0, "Vzz_axis": "along c", "isotope": "43Ca", "quadrupole_coupling_size_MHz": 0.253, "highest_NQR_line_MHz": 0.054}, "Ca2": {"Vzz_1e21_V_per_m2": -0.24, "asymmetry": 0.0, "Vzz_axis": "along c", "isotope": "43Ca", "quadrupole_coupling_size_MHz": 0.237, "highest_NQR_line_MHz": 0.051}, "Rh": {"Vzz_1e21_V_per_m2": 5.77, "asymmetry": 0.0}, "Si": {"Vzz_1e21_V_per_m2": 5.06, "asymmetry": 0.0}}}, "structure": {"cell": {"a": 4.08, "c": 22.852}, "sites": [["Ca", "3a", 0, 0, 0], ["Ca", "3a", 0, 0, 0.173], ["Rh", "3a", 0, 0, 0.4196], ["Si", "3a", 0, 0, 0.7533]], "relaxed_in": "r²SCAN+rVV10", "starting_structure": "a calculated one from the Alexandria database"}, "ground_state": {"method": "r²SCAN+rVV10", "program": "dft", "energy_above_hull_meV_per_atom": 75, "magnetic_order": "none"}, "notes_on_the_results": {"notes": ["At Rh and Si, a coarser mesh of k-points may change the gradient by up to a quarter, or by 0.04 × 10²¹ V/m² where it is small."]}, "run_times": {"this_property": ["r²SCAN+rVV10 single point with electric field gradients, 2 runs (4 atoms): 13 s (4,000 k-points) and 43 s (10,800 k-points) on 16 vCPUs (Intel Xeon)."]}}